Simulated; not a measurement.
{"formula": "MgMn2S4", "space_group": "Imma", "property": "relaxed structure and formation energy", "method": {"name": "r²SCAN", "program": "dft", "known_error": "On compounds other than oxides and halides in our tests, it missed measured formation enthalpies by 0.06 eV per atom and volumes by 1.6% on average. Its competing phases and elements may have used any of our builds. Put on one zero, their energies agreed within 0.13 meV per atom in nine of ten, but about one magnetic run in fifty ended in another state."}, "notes": ["A learned potential took the relaxation's first steps, and DFT finished it. No distortion of lower symmetry was looked for, except any that an order of spins or orbitals brings, so the crystal may be unstable against one.", "The hull is built from a list of measured and predicted phases of these elements, in the same method. Most of those were relaxed by a learned potential and then loosely by DFT, which in a few left the potential's cell as it was.", "In our tests the cohesive energies of 22 transition metals missed by 0.4 eV per atom on average, and a compound carries its elements' errors in proportion.", "A label such as Mn1 counts that element's sites, in the structure's order.", "The formation energy is relative to hcp Mg, antiferromagnetic δ-Mn (lower in r²SCAN than its usual form) and orthorhombic S₈.", "The relaxed crystal is itself among the listed phases, one from the Materials Project.", "Its gap is called direct or indirect in the zone of the magnetic cell, which is twice as large as the crystal's primitive cell and folds its bands.", "r²SCAN can choose the wrong magnetic order, or give one to a crystal that really has none."], "caution": "Some of these results are doubtful; see the notes after them.", "values": {"formation_energy_eV_per_atom": -1.092, "energy_above_hull_meV_per_atom": 42, "cohesive_energy_eV_per_atom": 3.95, "band_gap_eV": 0.13, "gap_is_direct": false, "least_direct_gap_eV": 0.4, "density_g_per_cm3": 3.3, "volume_Å3_per_atom": 18.89, "magnetic_order": "antiferromagnetic", "kind_of_order_is_decided_in_this_method": true, "net_moment_μB_per_formula_unit": 0.0, "dimensions_of_bonding": 3, "is_polar": false, "nearest_neighbours_Å": {"Mn–S": 2.38, "Mg–S": 2.56}, "neighbours": {"Mg": "6 S at 2.56 Å [MgS₆ octahedron, angles 83 to 97°]", "Mn1": "6 S at 2.55 Å [MnS₆ octahedron, angles 83 to 97°]", "Mn2": "6 S (2 at 2.38 and 4 at 2.39 Å) [MnS₆ octahedron, angles 85 to 95°]", "S1": "3 Mn (2 at 2.39 and 1 at 2.55 Å) and 1 Mg at 2.56 Å", "S2": "3 Mn (1 at 2.38 and 2 at 2.55 Å) and 2 Mg at 2.56 Å"}, "shortest_distances_of_other_pairs_Å": {"Mg–Mn": 3.53, "Mn–Mn": 3.53, "Mg–Mg": 3.68}, "lowest_mixture_of_other_formulas": [{"formula": "MnS2", "space_group": "P-3m1", "share_of_atoms": 0.429, "formation_energy_eV_per_atom": -0.782, "structure_is_by_analogy": true}, {"formula": "MgS", "space_group": "Fm-3m", "share_of_atoms": 0.286, "formation_energy_eV_per_atom": -1.677, "structure_is_from": "the Materials Project"}, {"formula": "MnS", "space_group": "F-43m", "share_of_atoms": 0.286, "formation_energy_eV_per_atom": -1.12, "structure_is_from": "the Materials Project"}], "energy_above_that_mixture_meV_per_atom": 42}, "structure": {"cell": {"a": 7.07, "b": 7.352, "c": 10.174}, "sites": [["Mg", "4a", 0, 0, 0], ["Mn", "4b", 0, 0, 0.5], ["Mn", "4c", 0.25, 0.25, 0.25], ["S", "8h", 0, 0.0316, 0.2507], ["S", "8i", 0.2489, 0.25, 0.4839]], "relaxed_in": "r²SCAN", "before_relaxation": {"source": "a calculated one from the Alexandria database", "space_group": "Imma", "cell": {"a": 7.04, "b": 7.405, "c": 10.102}, "sites": [["Mg", "4a", 0, 0, 0], ["Mn", "4b", 0, 0, 0.5], ["Mn", "4c", 0.25, 0.25, 0.25], ["S", "8h", 0, 0.0322, 0.2531], ["S", "8i", 0.2475, 0.25, 0.4862]]}}, "notes_on_the_results": {"notes": ["Through its 6 S, Mg shares edges with 2 Mg and 6 Mn, and corners with 6 Mn. Through its 6 S, Mn1 shares edges with 2 Mg and 6 Mn, and corners with 6 Mg. Through its 6 S, Mn2 shares edges with 4 Mg and 6 Mn.", "The MnS in the mixture lies 45 meV per atom below its usual form, which is in space group Fm-3m (COD 9008675).", "Learned potentials relaxed some other structures of this formula and put them higher, and DFT didn't calculate them, so one may still be lower. The nearest are in space groups I4_1/amd and Fd-3m, and are estimated to lie about 20 and 20 meV per atom higher.", "In its magnetic order, a distortion shifts atoms by up to 0.05 Å, which is averaged out in the structure that is given. Before that averaging, Mn1 has 6 S (3 at 2.53 and 3 at 2.57 Å).", "Calculated moments can open a gap as narrow as this crystal's in one that is really a metal, as r²SCAN's do in TaSe₂, though a real gap may also be wider."]}, "run_times": {"relaxation_and_ground_state": ["The learned potential PET-OMat, first guess at the structure, which DFT may not use (14 atoms): 10 s on 4 vCPUs (AMD EPYC).", "r²SCAN single point, 4 runs (14 atoms, spin-polarised): from 22 s (48 k-points) to 40 s (128 k-points, light settings) on 4 vCPUs (Intel Xeon), summing to 2.2 min.", "r²SCAN single point, 13 runs (spin-polarised): from 7 s (14 atoms, 5×5×5 k-mesh, light settings) to 40 s (28 atoms, 192 k-points) on 16 vCPUs, summing to 3.2 min.", "r²SCAN relaxation, 3 runs (spin-polarised): from 19 s (14 atoms, 144 k-points, 6 steps) to 30 s (28 atoms, 72 k-points, 5 steps) on 16 vCPUs (AMD EPYC), summing to 71 s.", "r²SCAN single point with band energies, 3 runs (28 atoms, 192 k-points, spin-polarised): from 34 s (bands at 14 k-points) to 69 s (bands at 70 k-points) on 16 vCPUs, summing to 2.7 min.", "Together these used 2.0 vCPU-hours."]}}